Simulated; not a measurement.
{"formula": "La2PdSi2", "space_group": "C2/m", "property": "band gap", "method": {"name": "HSE06, without phonons or spin–orbit coupling", "program": "dft", "known_error": "In our tests HSE06 closed several narrow gaps, of up to 0.3 eV, and an optical one of 0.75 eV. A zero can also be false where the real crystal has a lower symmetry."}, "structure": {"cell": {"a": 11.094, "b": 4.367, "c": 11.123, "beta": 117.57}, "sites": [["La", "4i", 0.1028, 0, 0.3987], ["La", "4i", 0.2902, 0, 0.8556], ["Pd", "4i", 0.4426, 0, 0.1875], ["Si", "4i", 0.0359, 0, 0.9143], ["Si", "4i", 0.3945, 0, 0.3917]], "relaxed_in": "r²SCAN", "starting_structure": "a calculated one from the Alexandria database"}, "values": {"band_gap_eV": 0.0}, "ground_state": {"method": "r²SCAN", "program": "dft", "energy_above_hull_meV_per_atom": 8, "band_gap_eV": 0.0, "magnetic_order": "none"}, "run_times": {"this_property": ["HSE06 single point with band energies (10 atoms, 100 k-points, bands at 13 k-points): 45 s on 16 vCPUs (AMD EPYC)."]}}